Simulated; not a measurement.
{"formula": "Li2CuCoF6", "space_group": "P2_1/c", "property": "magnetic ordering temperature, exchange couplings and magnons", "method": {"name": "r²SCAN+U (U = 2.3 eV on Co) fit to collinear orders' energies, with a classical Monte Carlo", "program": "The DFT code and UppASD 6.0.2", "known_error": "On oxides and fluorides with a U it was mostly too low, and came within a quarter of the measured ordering temperature for 7 of 9 in our first test but only 1 of 11 in a second, where it gave 0.1 to 2 times the measured one, and it was far too high for a ferromagnetic iodide."}, "notes": ["These values belong to the calculated collinear order, which may well not be the real one, and another order would have others.", "The couplings are from the energies of collinear orders, with the relaxed crystal held. 24 runs were made, in cells of up to 40 atoms. The k-meshes have 24 to 48 points.", "The Curie–Weiss temperature is much rougher than an ordering temperature, and can have the wrong sign where couplings compete.", "With a U the couplings and magnons may still be too strong. Classical spins order too low, which can hide that in the temperature.", "The remaining notes are on the crystal's structure and ground state.", "r²SCAN+U can choose the wrong magnetic order, or give one to a crystal that really has none."], "caution": "Some of these results are doubtful; see the notes after them.", "structure": {"cell": {"a": 5.033, "b": 5.16, "c": 9.241, "beta": 121.42}, "sites": [["Li", "4e", 0.2512, 0.0298, 0.7393], ["Cu", "2a", 0, 0, 0], ["Co", "2d", 0.5, 0, 0.5], ["F", "4e", 0.0946, 0.1806, 0.4378], ["F", "4e", 0.2325, 0.6685, 0.412], ["F", "4e", 0.4162, 0.1164, 0.2714]], "relaxed_in": "r²SCAN+U (U = 2.3 eV on Co)", "starting_structure": "a calculated one from the Alexandria database"}, "values": {"neel_temperature_K": null}, "ground_state": {"method": "r²SCAN+U", "program": "dft", "energy_above_hull_meV_per_atom": 33, "magnetic_order": "antiferromagnetic", "kind_of_order_is_decided_in_this_method": false}, "notes_on_the_results": {"notes": ["This fit gave KCuF₃ five times its measured temperature, so with spins on Cu none of the figures below is given as a value.", "They are fitted to E = −Σ J e·e over pairs of unit vectors, so a positive J favours parallel spins. There are 15 couplings, out to 7.2 Å, which take in those of longer bonds. Of the couplings, 2 are too small to tell from none, and taken as none. The fit has no separate term for 4 bonds within that reach, the shortest at 6.48 Å, so their couplings are either missing or taken in by others. The fit misses the energies by 0.00 meV per spin, where those energies span 17 meV per spin. The spins are Cu 1.0 and Co 3.0 μB, by the orders' net moments.", "The chief couplings in meV, each with the first atom's number of such neighbours and how their spins lie: Cu–Co −5.50 (2 at 3.60 Å, opposed), −2.93 (2 at 3.60 Å, opposed), +0.22 (2 at 3.94 Å, parallel), −0.05 (2 at 6.31 Å, parallel); Cu–Cu −0.28 (2 at 5.03 Å, parallel), −0.64 (2 at 5.16 Å, parallel), +0.03 (4 at 5.29 Å, opposed), +0.01 (4 at 5.39 Å, opposed), +0.20 (2 at 7.21 Å, parallel); Co–Co +0.03 (2 at 5.03 Å, parallel), +0.02 (2 at 5.16 Å, parallel), +0.02 (4 at 5.29 Å, opposed), +0.07 (2 at 7.21 Å, parallel).", "All of one atom's couplings add up to: Cu +15.6, Co +17.4 meV. In such a sum each counts as positive where it favours this order. In the model, parallel spins lie 17 meV per spin above this order, with the structure held.", "In the model this order is stable against every small turn, so no spiral, canting or other order lies lower.", "In a classical Monte Carlo (UppASD) it orders at 32 K, against 64 K in mean field. In one direction its order has next to no stiffness, since its layers or chains are hardly coupled or since couplings cancel, and a lone layer or chain of such spins never quite orders. So the Monte Carlo's figure is only an estimate: the temperature at which the order spreads across the finite sample that was simulated, or across one of its layers. Whether and where the real crystal orders would depend on its anisotropy and on quantum fluctuations, which are left out. The Curie–Weiss temperature is −38 K for these classical spins.", "Magnons, by UppASD's linear spin-wave theory without anisotropy: their band is 33 meV wide, and long waves travel at 1.5 km/s in the fastest direction and 0.26 in the slowest.", "With the same couplings, quantum spins that all had one S would have mean-field and Curie–Weiss temperatures (S + 1)/S times as large as these classical ones. But the model's moments differ in size, and if the real spins do too, no such factor holds.", "The remaining notes are on the crystal's structure and ground state.", "The magnetic order is undecided, since the lowest states are too close to rank with confidence.", "The crystal has moments on Cu, which has no U, and in our tests on such compounds the gap in r²SCAN+U was typically a third of HSE06's."]}, "run_times": {"this_property": ["r²SCAN+U single point, 22 runs (spin-polarised): from 9 s (20 atoms, 48 k-points) to 53 s (40 atoms, 30 k-points) on 16 vCPUs (Intel Xeon), summing to 9.4 min.", "r²SCAN+U single point, 2 runs (20 atoms, 48 k-points, spin-polarised): 28 to 31 s each on 4 vCPUs (Intel Xeon).", "UppASD, classical Heisenberg Monte Carlo temperature scan with the model's ground state and spin waves (4 spins and 40 couplings per cell, supercells of some thousands of spins): 48 s on 16 vCPUs (AMD EPYC).", "Together these used 2.8 vCPU-hours."]}}